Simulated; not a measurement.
{"formula": "Fe2(PO4)Cl", "space_group": "C2/c", "property": "effective masses", "method": {"name": "r²SCAN+U without spin–orbit coupling or phonons, as the bare bands' conductivity masses, averaged over each edge's carriers at 300 K", "program": "The DFT code and BoltzTraP2 26.3.1"}, "notes": ["A carrier's mass is the harmonic mean over directions.", "The distance to the next band is the least at one k-point, among the states within 0.1 eV of the edge.", "A density-of-states mass is that of one band with both spins which would hold as many carriers.", "The moments are held in their order, which a real crystal may have lost at 300 K. Another order, even of nearly the same energy, can halve or double a heavy mass.", "Values are capped at 50 mₑ. A heavier mass is only rough, and the interpolation's noise can make it far too light.", "These masses can depend strongly on the U, and with the same U two codes differed by a quarter in one of our tests. Real carriers in such a crystal may hop as small polarons, which are left out.", "Coordinates of k are in the reciprocal axes of the conventional cell.", "The remaining notes are on the crystal's structure and ground state.", "In our tests on oxides, the gap in r²SCAN with a U missed measured ones by 0.5 eV on average, and was about as often too wide as too narrow.", "r²SCAN+U can choose the wrong magnetic order, or give one to a crystal that really has none."], "caution": "Some of these results are doubtful; see the notes after them.", "values": {"electron_mass_mₑ": "over 50", "electron_masses_by_direction_mₑ": {"at 3° from a": 34, "along b": "over 50", "at 3° from the normal to the ab plane": "over 50"}, "electron_density_of_states_mass_mₑ": 10, "effective_density_of_conduction_states_at_300_K_per_cm3": 8.2e+20, "conduction_bottom_at": "zone-boundary point k = (1, 0, 0)", "distance_to_the_next_conduction_band_of_its_spin_eV": 0.12, "distance_to_the_conduction_bottom_of_the_other_spin_eV": 0.08, "hole_mass_mₑ": 35, "hole_masses_by_direction_mₑ": {"along b": 22, "at 14° from a": 46, "at 14° from the normal to the ab plane": "over 50"}, "hole_density_of_states_mass_mₑ": 9.4, "effective_density_of_valence_states_at_300_K_per_cm3": 7.3e+20, "valence_top_at": "zone-boundary point k = (0, 0, 0.5)", "distance_to_the_next_valence_band_of_its_spin_eV": 0.0, "distance_to_the_valence_top_of_the_other_spin_eV": 0.08}, "structure": {"cell": {"a": 13.681, "b": 9.248, "c": 9.347, "beta": 132.18}, "sites": [["Fe", "4a", 0, 0, 0], ["Fe", "4e", 0, 0.2845, 0.25], ["Fe", "8f", 0.1884, 0.2569, 0.1777], ["P", "8f", 0.2299, 0.0119, 0.4798], ["O", "8f", 0.1287, 0.1016, 0.289], ["O", "8f", 0.1487, 0.064, 0.0181], ["O", "8f", 0.1705, 0.3846, 0.351], ["O", "8f", 0.1976, 0.4049, 0.0413], ["Cl", "8f", 0.0695, 0.2723, 0.5742]], "relaxed_in": "r²SCAN+U (U = 2.5 eV on Fe)", "starting_structure": "a measured one from the Crystallography Open Database"}, "ground_state": {"method": "r²SCAN+U", "program": "dft", "energy_above_hull_meV_per_atom": 0, "magnetic_order": "ferrimagnetic", "kind_of_order_is_decided_in_this_method": false}, "notes_on_the_results": {"notes": ["Electrons, whose edge lies at the zone-boundary point k = (1, 0, 0): 34.1 mₑ at 3° from a, 58 along b and 160 at 3° from the normal to the ab plane, with a harmonic mean of 57. Their density-of-states mass, that of one band with both spins which would hold as many carriers as all their valleys do, is 10.2 mₑ. At the edge's own wavevector, the next band of its spin lies 0.23 eV higher. Among the states within 0.1 eV of the edge, that vertical distance falls to about 0.12 eV. The other spin's edge lies about 0.08 eV higher.", "Holes, whose edge lies at the zone-boundary point k = (0, 0, 0.5): 22.1 mₑ along b, 46.5 at 14° from a and 54 at 14° from the normal to the ab plane, with a harmonic mean of 35.2. Their density-of-states mass, that of one band with both spins which would hold as many carriers as all their valleys do, is 9.44 mₑ. At the edge's own wavevector, the next band of its spin lies 0.12 eV lower. Among the states within 0.1 eV of the edge, that vertical distance falls to zero. The other spin's edge lies about 0.08 eV lower.", "The remaining notes are on the crystal's structure and ground state.", "The magnetic order is undecided, since the lowest states are too close to rank with confidence."], "on_the_method": {"known_error": "We have no test on magnets or on bands as narrow as its electrons' and holes', whose masses depend strongly on the functional and the U, and whose real carriers often hop as small polarons."}}, "run_times": {"this_property": ["r²SCAN+U single point with band energies, 6 runs (32 atoms, 96 k-points, spin-polarised): from 1.9 min (bands at 39 k-points) to 3.8 min (bands at 160 k-points) on 16 vCPUs (AMD EPYC), summing to 18 min.", "BoltzTraP2, band interpolation and Boltzmann transport (32 atoms, 16 bands, 89 irreducible k-points): 8 s on 4 vCPUs (AMD EPYC).", "Together these used 4.9 vCPU-hours."]}}